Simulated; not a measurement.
{"formula": "Sr2TiO4", "space_group": "I4/mmm", "property": "relaxed structure and ground state", "method": {"name": "r²SCAN", "program": "ABINIT 10.8.3", "in_general": "The crystal is relaxed with density functional theory in ABINIT, a plane-wave PAW code, using r²SCAN, a meta-GGA functional, with spin. DFT starts from a learned potential's guess (PET-MAD or PET-OMat) where that lies near the starting structure, and from the starting structure too where the guess goes far. A few collinear magnetic orders are tried wherever a moment survives, and the relaxation keeps the starting symmetry unless such an order lowers it. All this is at 0 K, for perfectly ordered crystals, without zero-point energy, spin–orbit coupling, a Hubbard U or long-range dispersion forces. ABINIT's PAW files are the JTH set, which was made with PBE.", "caveats": ["With this program's PAW files, the formation energies of some oxides, nitrides and fluorides lay 0.04 to 0.07 eV per atom from another program's in tests."]}, "structure": {"cell": {"a": 3.892, "c": 12.583}, "sites": [["Sr", "4e", 0, 0, 0.3547], ["Ti", "2a", 0, 0, 0], ["O", "4c", 0, 0.5, 0], ["O", "4e", 0, 0, 0.1581]], "relaxed_in": "r²SCAN", "starting_structure": "a measured one from the Crystallography Open Database", "before_relaxation": {"space_group": "I4/mmm", "cell": {"a": 3.884, "c": 12.6}, "sites": [["Sr", "4e", 0, 0, 0.355], ["Ti", "2a", 0, 0, 0], ["O", "4c", 0, 0.5, 0], ["O", "4e", 0, 0, 0.152]]}}, "values": {"volume_Å3_per_atom": 13.62, "density_g_per_cm3": 5.0, "formation_energy_eV_per_atom": -3.341, "band_gap_eV": 2.41, "least_direct_gap_eV": 2.58, "magnetic_order": "none"}, "measured": ["Measured at an unlisted temperature: a = 3.884 Å and c = 12.600 Å (Miwa et al., Journal of the European Ceramic Society, 2007; COD 1517788). The relaxed volume is 0.3% larger. In the measured cell, the relaxed fractional coordinates put every atom within 0.08 Å of its measured place."], "notes_on_the_results": {"notes": ["Relaxed Sr₂TiO₄: space group I4/mmm, 7 atoms in the primitive cell, 13.62 Å³ per atom, 5.00 g/cm³", "Neighbours: Sr has 9 O (1 at 2.47, 4 at 2.67 and 4 at 2.76 Å). Ti has 6 O (4 at 1.95 and 2 at 1.99 Å) [TiO₆ octahedron]. O1 has 2 Ti at 1.95 Å (180° apart) and 4 Sr at 2.67 Å. O2 has 1 Ti at 1.99 Å and 5 Sr (1 at 2.47 and 4 at 2.76 Å). The shortest Sr–Ti distance is 3.30 Å, Sr–Sr 3.66 Å and Ti–Ti 3.89 Å.", "Formation energy: −3.341 eV per atom, from fcc Sr (space group Fm-3m, ferromagnetic in r²SCAN, unlike the real metal; the moments lower it by about 8 meV per atom), ω-Ti (space group P6/mmm, lower in r²SCAN than its usual form) and O₂ molecules.", "Magnetism: no moments survive from a start with parallel spins.", "Band gap (r²SCAN): 2.41 eV, indirect, from the zone-boundary point k = (0.5, 0.5, 0) to Γ. The least direct gap is 2.58 eV, at Γ. Here k is in the reciprocal axes of the conventional cell."]}, "run_times": {"this_calculation": ["ABINIT, r²SCAN single point, 2 runs (7 atoms): 94 s (75 k-points, spin-polarised, light settings) and 2.7 min (243 k-points) on 16 vCPUs (AMD EPYC).", "The learned potential PET-OMat, finite-difference Hessian to precondition DFT's relaxation (7 atoms): 12 s on 4 vCPUs (AMD EPYC).", "ABINIT, r²SCAN relaxation (7 atoms, 75 k-points, 2 steps): 2.5 min on 16 vCPUs (AMD EPYC).", "ABINIT, r²SCAN single point with band energies (7 atoms, 100 k-points, bands at 82 k-points): 2.3 min on 16 vCPUs (AMD EPYC).", "Together these used 2.4 vCPU-hours."]}}